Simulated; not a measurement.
{"formula": "Sc2AuSi2", "space_group": "C2/m", "property": "electric field gradients and quadrupole couplings", "method": {"name": "r²SCAN", "program": "our DFT code", "known_error": "These runs use's own PAW data, which differ from the ground state's."}, "notes": ["The gradients are for atoms at rest. Vzz is the tensor's principal value of largest size. A coupling is the size of eQVzz/h, for the isotope's tabulated quadrupole moment Q (Stone, IAEA, INDC(NDS)-0833, 2021). A site's number counts its element's sites in the structure's order.", "Spin–orbit coupling is left out, which can move the gradients at and beside Au. In our tests it moved some heavy elements' by next to nothing, and Bi's in Bi₂Se₃ by over half."], "caution": "The crystal's structure or ground state is in some doubt; see the notes after the results.", "structure": {"cell": {"a": 10.117, "b": 4.108, "c": 9.636, "beta": 117.39}, "sites": [["Sc", "4i", 0.0037, 0, 0.1839], ["Sc", "4i", 0.1837, 0, 0.5983], ["Au", "4i", 0.281, 0, 0.154], ["Si", "4i", 0.3702, 0, 0.9328], ["Si", "4i", 0.4664, 0, 0.6067]], "relaxed_in": "r²SCAN", "starting_structure": "a calculated one from the Alexandria database"}, "values": {"sites": {"Sc1": {"Vzz_1e21_V_per_m2": 1.07, "asymmetry": 0.48, "isotope": "45Sc", "quadrupole_coupling_size_MHz": 5.7, "highest_NQR_line_MHz": 1.19}, "Sc2": {"Vzz_1e21_V_per_m2": -1.24, "asymmetry": 0.45, "isotope": "45Sc", "quadrupole_coupling_size_MHz": 6.6, "highest_NQR_line_MHz": 1.38}, "Au": {"Vzz_1e21_V_per_m2": 14.5, "asymmetry": 0.51, "Vzz_axis": "at 84° to its shortest bond (to Si)", "isotope": "197Au", "quadrupole_coupling_size_MHz": 192, "highest_NQR_line_MHz": 100}, "Si1": {"Vzz_1e21_V_per_m2": 1.9, "asymmetry": 0.11}, "Si2": {"Vzz_1e21_V_per_m2": -2.9, "asymmetry": 0.39}}}, "ground_state": {"method": "r²SCAN", "program": "our DFT code", "energy_above_hull_meV_per_atom": 37, "magnetic_order": "none"}, "repeats": [{"of": "a calculation of field gradients", "report": ["Electric field gradients at Au, by VASP in r²SCAN, for the crystal at rest. Vzz is the tensor's principal value of largest size, in 10²¹ V/m², and η its asymmetry. C_Q is the size of eQVzz/h, for ¹⁹⁷Au, which has spin 3/2 and Q = +547 mb. Every atom is held where it was in our DFT code's calculation of the field gradients.", "Au: Vzz = +17.5 along c and η = 0.49, so ¹⁹⁷Au has C_Q = 232 MHz and its NQR line at 121 MHz.", "Vzz at other sites: Sc1 +1.07, Sc2 −1.22, Si1 +1.84, Si2 −2.79.", "Spin–orbit coupling is left out, which can move the gradients at and beside Au.", "The number of sites follows from the structure, which the repeat holds, so it isn't checked.", "In our repeats of about 150 crystals, VASP's gradients of over 10²¹ V/m² at Os to Hg differed in size from those of our DFT code by a median 19%, and were the larger four times in five."]}], "notes_on_the_results": {"notes": ["By Löwdin's projections in our DFT code, Au's d orbitals hold 9.53 electrons, and dxy + dx²−y² − (dxz + dyz)/2 − dz² is −0.05, with z along the axis of Vzz. These counts move charge from anions to cations, so they compare only between sites with like neighbours, and to about 0.03 electron. A positive imbalance makes Vzz more positive, but uneven p orbitals, which aren't counted, often outweigh it.", "The gradient at Au is less sure than the known error says. Those of linear gold(I) were 11 to 38% too small, and those of square-planar gold(III) up to 1.9 mm/s off, most of all where the measured one is near zero.", "At Sc1, Sc2, Si1 and Si2, a coarser mesh of k-points may change the gradient by up to a quarter, or by 0.04 × 10²¹ V/m² where it is small.", "The remaining notes are on the crystal's structure and ground state.", "Another structure of this formula, one from OQMD in space group P4/mbm, lies 26 meV per atom below the crystal."]}, "run_times": {"this_property": ["Our DFT code, r²SCAN single point with electric field gradients (10 atoms, 2,240 k-points): 64 s on 16 vCPUs (Intel Xeon).", "Our DFT code, r²SCAN single point with electric field gradients on a coarser k-mesh as a check (10 atoms, 1,080 k-points): 77 s on 4 vCPUs (Intel Xeon).", "Our DFT code, r²SCAN single point (10 atoms, 540 k-points): 24 s on 16 vCPUs (Intel Xeon).", "Together these used 29 vCPU-minutes."]}}